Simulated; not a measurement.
{"series": "The resistivity of B in place of an atom in conductors for wiring", "what_changes": "the conductor, and the site in a compound", "about": "These values are gathered from the members' own records, and the series may have further members that aren't given here. A pair of members is compared in the methods that have both. The methods disagree on it if two put it in opposite orders, each by more than any stated margin, and it's otherwise too close to tell if one is within that margin. Signs are counted likewise. A percentage is null where the mean size is within the margin. Agreement between methods doesn't show that they're right.", "quantities": [{"quantity": "the added resistivity in the dilute limit, in µΩ·cm per at.%, as a mean over directions", "methods_and_checks": ["The cold residual resistivity of a lone relaxed defect, by plane-wave PAW DFT, with no spin–orbit coupling. This method passed its lab check on elemental metals. The main method differed from the measured residual resistivities of 67 solutes and vacancies, in 12 elemental metals, by 30% on average, where our limit for passing is 35%. The 6 vacancies were off by a factor of 1.6 on average (5 too high), and the 12 solutes in cobalt by a factor of 1.6 on average (11 too low). The worst was a magnetic solute, too low by a factor of 4.9 in r²SCAN, but within a quarter in three other functionals. The main method differed from 6 less certain values, among them Ru's only two, by a factor of 2.3 on average. We found no measurement for Rh, Ir or a compound."], "members": [{"member": "Cu: B on the Cu site", "r²SCAN": 2.63, "PBEsol": 2.52, "RPBE": 2.75, "LAK": 2.92}, {"member": "Al3Sc: B beside a vacancy on the Sc site", "r²SCAN": 21.1, "PBEsol": 20.8, "RPBE": 20.6, "LAK": 21.5}, {"member": "Al3Sc: B on the Al site", "r²SCAN": 6.59, "PBEsol": 6.54, "RPBE": 6.92, "LAK": 6.63}, {"member": "CoSi2: B on the Co site", "r²SCAN": 8.51, "PBEsol": 8.55, "RPBE": 8.73, "LAK": 8.63}, {"member": "CoSi2: B on the Si site", "r²SCAN": 20.3, "PBEsol": 20.0, "RPBE": 20.4, "LAK": 20.8}, {"member": "CuAl2: B bound to a vacancy on the Al site", "r²SCAN": 7.05, "PBEsol": 6.26, "RPBE": 6.01, "LAK": 7.28}, {"member": "CuAl2: B on the Cu site", "r²SCAN": 3.1, "PBEsol": 2.81, "RPBE": 2.61, "LAK": 3.2}, {"member": "Ir: B bound to a vacancy on the Ir site", "r²SCAN": 4.54, "PBEsol": 4.49, "RPBE": 4.55, "LAK": 4.71}, {"member": "Mo: B on the Mo site", "r²SCAN": 6.65, "PBEsol": 6.01, "RPBE": 6.4, "LAK": 7.78}, {"member": "NiAl: B on the Al site", "note": "In r²SCAN, PBEsol and RPBE the program warns that the defect's disturbance fills the supercell.", "r²SCAN": 3.53, "PBEsol": 3.25, "RPBE": 3.19, "LAK": 3.86}, {"member": "NiAl: B on the Ni site", "r²SCAN": 5.15, "PBEsol": 5.06, "RPBE": 5.1, "LAK": 5.3}, {"member": "NiSi: B bound to a vacancy on the Ni site", "r²SCAN": 30.4, "PBEsol": 30.0, "RPBE": 30.6, "LAK": 30.9}, {"member": "NiSi: B on the Si site", "r²SCAN": 3.07, "PBEsol": 2.89, "RPBE": 2.88, "LAK": 3.2}, {"member": "Rh: B bound to a vacancy on the Rh site", "r²SCAN": 3.55, "PBEsol": 3.62, "RPBE": 3.63, "LAK": 3.51}, {"member": "Ru: B on the Ru site", "r²SCAN": 7.62, "PBEsol": 7.66, "RPBE": 7.7, "LAK": 7.74}, {"member": "RuAl: B bound to a vacancy on the Ru site", "note": "In r²SCAN it's only metastable, since the same atoms are 0.70 eV lower as a pair: B on one of Al's sites, near Al on the Ru site.", "r²SCAN": 9.56, "PBEsol": 9.46, "RPBE": 9.66, "LAK": 9.82}, {"member": "RuAl: B on the Al site", "r²SCAN": 3.98, "PBEsol": 3.63, "RPBE": 3.75, "LAK": 4.62}, {"member": "Ta: B on the Ta site", "r²SCAN": 5.99, "PBEsol": 5.64, "RPBE": 5.96, "LAK": 6.67}, {"member": "TiSi2: B off the middle of the Ti site", "note": "In r²SCAN it's only metastable, since the same atoms are 1.01 eV lower as a pair: B in a hole 2.8 Å from a vacancy on the Ti site. Another form lies within 0.04 eV, and may be the real one.", "r²SCAN": 25.4, "PBEsol": 25.4, "RPBE": 25.3, "LAK": 24.9}, {"member": "TiSi2: B on the Si site", "note": "Another form lies within 0.04 eV, and may be the real one.", "r²SCAN": 1.39, "PBEsol": 1.35, "RPBE": 1.37, "LAK": 1.37}, {"member": "Al: B bound to a vacancy on the Al site", "r²SCAN": 3.96, "PBEsol": 3.43, "RPBE": 3.43, "LAK": 4.1}, {"member": "Co2Si: B bound to a vacancy on the Co site 4c (number 1)"}, {"member": "Co2Si: B bound to a vacancy on the Co site 4c (number 2)"}, {"member": "Co2Si: B on the Si site"}, {"member": "Co: B on the Co site"}, {"member": "Mo3Si: B bound to a vacancy on the Mo site", "note": "Another form lies within 0.04 eV, and may be the real one.", "r²SCAN": 15.4, "PBEsol": 15.4, "RPBE": 15.3, "LAK": 15.7}, {"member": "Mo3Si: B on the Si site", "r²SCAN": 1.35, "PBEsol": 1.23, "RPBE": 1.3, "LAK": 1.53}, {"member": "Nb: B on the Nb site", "r²SCAN": 5.71, "PBEsol": 5.48, "RPBE": 5.67, "LAK": 6.13}, {"member": "NbSi2: B off the middle of the Nb site", "note": "In r²SCAN it's only metastable, since the same atoms are 1.18 eV lower as a pair: B in a hole 2.7 Å from a vacancy on the Nb site.", "r²SCAN": 63.9, "PBEsol": 61.7, "RPBE": 62.6, "LAK": 64.9}, {"member": "NbSi2: B on the Si site", "r²SCAN": 5.1, "PBEsol": 4.79, "RPBE": 4.94, "LAK": 5.17}, {"member": "Ni2Si: B bound to a vacancy on the Ni site 4c (number 1)", "r²SCAN": 21.3, "PBEsol": 21.3, "RPBE": 21.4, "LAK": 21.9}, {"member": "Ni2Si: B bound to a vacancy on the Ni site 4c (number 2)", "note": "A host atom has moved 0.66 Å from its site, so the name says only how the defect began, and the method is less reliable for it. Another form lies within 0.04 eV, and may be the real one.", "r²SCAN": 29.3, "PBEsol": 29.4, "RPBE": 29.8, "LAK": 30.2}, {"member": "Ni2Si: B on the Si site", "r²SCAN": 5.57, "PBEsol": 5.42, "RPBE": 5.39, "LAK": 5.85}, {"member": "NiSi2: B on the Ni site", "note": "By our own energies silicon separates from this compound before it reaches its exact composition. Even beside silicon, Ni would occupy more than 2% of the Si sites at 400 °C in r²SCAN and RPBE, though not in PBEsol, so the real crystal may never be dilute in its defects.", "r²SCAN": 23.0, "PBEsol": 20.6, "RPBE": 18.0, "LAK": 23.7}, {"member": "NiSi2: B on the Si site", "note": "By our own energies silicon separates from this compound before it reaches its exact composition. Even beside silicon, Ni would occupy more than 2% of the Si sites at 400 °C in r²SCAN and RPBE, though not in PBEsol, so the real crystal may never be dilute in its defects.", "r²SCAN": 1.03, "PBEsol": 0.928, "RPBE": 0.834, "LAK": 1.09}, {"member": "RuSi (CsCl type): B bound to a vacancy on the Ru site", "r²SCAN": 11.3, "PBEsol": 11.7, "RPBE": 11.9, "LAK": 11.3}, {"member": "RuSi (CsCl type): B bound to a vacancy on the Si site", "r²SCAN": 2.66, "PBEsol": 2.35, "RPBE": 2.36, "LAK": 2.96}, {"member": "TaSi2: B off the middle of the Ta site", "note": "In r²SCAN it's only metastable, since the same atoms are 0.93 eV lower as a pair: B in a hole 2.7 Å from a vacancy on the Ta site.", "r²SCAN": 62.6, "PBEsol": 61.5, "RPBE": 62.5, "LAK": 62.2}, {"member": "TaSi2: B on the Si site", "r²SCAN": 5.12, "PBEsol": 4.91, "RPBE": 4.82, "LAK": 5.03}, {"member": "TiSi2 (C49): B near the Ti site, with its atom gone and one or more others displaced", "note": "A host atom has moved 1.68 Å from its site, so the method is less reliable for it.", "r²SCAN": 73.4, "PBEsol": 69.3, "RPBE": 75.8, "LAK": 73.7}, {"member": "TiSi2 (C49): B on the Si site 4c (number 1)", "r²SCAN": 3.83, "PBEsol": 3.54, "RPBE": 3.55, "LAK": 3.91}, {"member": "TiSi2 (C49): B on the Si site 4c (number 2)", "note": "In r²SCAN, PBEsol, RPBE and LAK the program warns that the defect's disturbance fills the supercell.", "r²SCAN": 2.82, "PBEsol": 2.56, "RPBE": 2.66, "LAK": 2.91}, {"member": "W: B bound to a vacancy on the W site", "note": "Spin–orbit coupling, which these values lack, raises the small cell's by 44%.", "r²SCAN": 10.6, "PBEsol": 8.74, "RPBE": 10.0, "LAK": 14.7}, {"member": "ZrSi2: B near the Zr site, with its atom gone and one or more others displaced", "note": "A host atom has moved 1.84 Å from its site, so the method is less reliable for it.", "r²SCAN": 37.0, "PBEsol": 36.4, "RPBE": 34.9, "LAK": 37.1}, {"member": "ZrSi2: B on the Si site 4c (number 1)", "r²SCAN": 2.8, "PBEsol": 2.61, "RPBE": 2.6, "LAK": 2.9}, {"member": "ZrSi2: B on the Si site 4c (number 2)", "note": "In RPBE the program warns that the defect's disturbance fills the supercell.", "r²SCAN": 2.33, "PBEsol": 2.11, "RPBE": 2.15, "LAK": 2.48}, {"member": "Ag: B bound to a vacancy on the Ag site", "r²SCAN": 6.39, "PBEsol": 5.97, "RPBE": 6.5, "LAK": 7.12}, {"member": "Au: B bound to a vacancy on the Au site", "note": "Another form lies within 0.04 eV, and may be the real one.", "r²SCAN": 5.93, "PBEsol": 5.66, "RPBE": 6.05, "LAK": 6.58}, {"member": "Ni: B on the Ni site"}, {"member": "Pt: B bound to a vacancy on the Pt site"}, {"member": "V: B on the V site"}]}]}